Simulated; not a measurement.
{"formula": "ScHf3Rh12", "space_group": "P4/mmm", "property": "relaxed structure and formation energy", "method": {"name": "r²SCAN", "program": "dft", "known_error": "On alloys and other crystals with few anions or none in our tests, it missed measured formation enthalpies by 0.05 eV per atom and volumes by 1.5% on average. Its competing phases and elements may have used any of our builds. Put on one zero, their energies agreed within 0.13 meV per atom in nine of ten, but about one magnetic run in fifty ended in another state."}, "notes": ["A learned potential took the relaxation's first steps, and DFT finished it. No distortion of lower symmetry was looked for, except any that an order of spins or orbitals brings, so the crystal may be unstable against one.", "The values with spin–orbit coupling rest on a further run, with no atom moved. All the others leave it out.", "The hull is built from a list of measured and predicted phases of these elements, in the same method. Most of those were relaxed by a learned potential and then loosely by DFT, which in a few left the potential's cell as it was.", "In our tests the cohesive energies of 22 transition metals missed by 0.4 eV per atom on average, and a compound carries its elements' errors in proportion.", "The states at the Fermi level are averaged over about 0.1 eV.", "A label such as Hf1 counts that element's sites, in the structure's order.", "The formation energy is relative to hcp Sc (ferromagnetic in r²SCAN, unlike the real metal; the moments lower that metal by about 40 meV per Sc atom), hcp Hf and fcc Rh.", "Our list of phases has no other structure of this formula, so none was compared."], "values": {"formation_energy_eV_per_atom": -0.743, "energy_above_hull_meV_per_atom": 2, "cohesive_energy_eV_per_atom": 6.27, "band_gap_eV": 0.0, "states_at_fermi_level_per_eV_per_atom": 0.86, "unenhanced_sommerfeld_coefficient_mJ_per_K2_per_mol_of_atoms": 2.03, "density_g_per_cm3": 12.59, "volume_Å3_per_atom": 14.96, "magnetic_order": "none", "formation_energy_with_spin_orbit_eV_per_atom": -0.742, "band_gap_with_spin_orbit_eV": 0.0, "states_at_fermi_level_with_spin_orbit_per_eV_per_atom": 0.87, "dimensions_of_bonding": 3, "is_polar": false, "nearest_neighbours_Å": {"Hf–Rh": 2.76, "Rh–Rh": 2.76, "Sc–Rh": 2.76}, "neighbours": {"Sc": "12 Rh (8 at 2.76 and 4 at 2.77 Å) [cuboctahedron]", "Hf1 and Hf2": "12 Rh at 2.76 to 2.77 Å [cuboctahedron]", "Rh1": "8 Rh at 2.76 Å and 4 Sc at 2.77 Å [cuboctahedron]", "Rh2, Rh3 and Rh5": "4 Hf at 2.76 to 2.77 Å and 8 Rh at 2.76 to 2.77 Å [cuboctahedron]", "Rh4": "8 Rh (4 at 2.76 and 4 at 2.77 Å), 2 Sc at 2.76 Å and 2 Hf at 2.77 Å [cuboctahedron]"}, "shortest_distances_of_other_pairs_Å": {"Sc–Hf": 3.9, "Hf–Hf": 3.91, "Sc–Sc": 3.91}, "lowest_mixture_of_other_formulas": [{"formula": "HfRh3", "space_group": "Pm-3m", "share_of_atoms": 0.625, "formation_energy_eV_per_atom": -0.779, "structure_is_from": "the Materials Project"}, {"formula": "Sc2HfRh9", "space_group": "P4/mmm", "share_of_atoms": 0.375, "formation_energy_eV_per_atom": -0.689, "structure_is_by_analogy": true}], "energy_above_that_mixture_meV_per_atom": 2}, "structure": {"cell": {"a": 3.914, "c": 15.631}, "sites": [["Sc", "1a", 0, 0, 0], ["Hf", "1b", 0, 0, 0.5], ["Hf", "2g", 0, 0, 0.2497], ["Rh", "1c", 0.5, 0.5, 0], ["Rh", "1d", 0.5, 0.5, 0.5], ["Rh", "2h", 0.5, 0.5, 0.2493], ["Rh", "4i", 0, 0.5, 0.1248], ["Rh", "4i", 0, 0.5, 0.3746]], "relaxed_in": "r²SCAN", "before_relaxation": {"source": "a guess, made by putting other elements into another crystal's structure, and relaxing or resizing it with learned potentials", "space_group": "P4/mmm", "cell": {"a": 3.912, "c": 15.654}, "sites": [["Sc", "1a", 0, 0, 0], ["Hf", "1b", 0, 0, 0.5], ["Hf", "2g", 0, 0, 0.2496], ["Rh", "1c", 0.5, 0.5, 0], ["Rh", "1d", 0.5, 0.5, 0.5], ["Rh", "2h", 0.5, 0.5, 0.2499], ["Rh", "4i", 0, 0.5, 0.1248], ["Rh", "4i", 0, 0.5, 0.3749]]}}, "notes_on_the_results": {"notes": ["The relaxed crystal is itself among the listed phases, one built by analogy with a form of ScHf₃Pd₁₂.", "No lower state came from starting with parallel or opposed spins."]}, "run_times": {"relaxation_and_ground_state": ["The learned potential PET-MAD, first guess at the structure, which DFT may not use (16 atoms): 7 s on 4 vCPUs (Intel Xeon).", "r²SCAN single point, 2 runs (16 atoms): 27 s (243 k-points, light settings) and 30 s (32 k-points, spin-polarised) on 4 vCPUs (Intel Xeon).", "r²SCAN single point, 12 runs (16 atoms): from 6 s (243 k-points, spin-polarised, light settings) to 25 s (864 k-points) on 16 vCPUs, summing to 3.2 min.", "r²SCAN relaxation (16 atoms, 196 k-points, 4 steps): 14 s on 16 vCPUs (Intel Xeon).", "r²SCAN single point with band energies (16 atoms, 196 k-points, bands at 111 k-points): 16 s on 16 vCPUs (Intel Xeon).", "r²SCAN single point with density of states (16 atoms, 98 k-points, 784-point k-mesh for the density of states): 8 s on 16 vCPUs (AMD EPYC).", "r²SCAN+SOC single point with density of states (16 atoms, 98 k-points, 784-point k-mesh for the density of states): 67 s on 16 vCPUs (Intel Xeon).", "Together these used 83 vCPU-minutes."]}}